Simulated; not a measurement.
{"series": "Knocking H off a surface that it ends, along the normal (class: group IV)", "what_changes": "the material, its face and the atom", "about": "These values are gathered from the members' own records, and the series may have further members that aren't given here. A pair of members is compared in the methods that have both. The methods disagree on it if two put it in opposite orders, each by more than any stated margin, and it's otherwise too close to tell if one is within that margin. Signs are counted likewise. A percentage is null where the mean size is within the margin. Agreement between methods doesn't show that they're right.", "quantities": [{"quantity": "the least kick that takes it off, in eV", "methods_and_checks": [{"for": ["4H-SiC(0001), with one H on each top Si atom: H from atom 108, with 1 bond to Si", "Si₀.₅Ge₀.₅(100)-(2×1), with one H on each dimer atom: H from atom 75, with 1 bond to Ge"], "about": "Molecular dynamics in r²SCAN in VASP, on few k-points, with each threshold found to within 3%. Where surfaces are compared, each has one site, chosen for its few bonds to the host, and beside a foreign atom if any is. It needn't be the easiest site. A group's atoms all get the same velocity, and the threshold for a recoil of just one of them could be quite different. A sample was searched again in other functionals. Three thresholds in r²SCAN were checked against electron-beam damage. A threshold's largest part is the energy to free an atom, which was checked by 24 elements' cohesive energies, without zero-point or spin–orbit terms. In r²SCAN those are a mean of 0.36 eV (6%) off, and the differences between elements 0.51 eV (25%), of which 94% have the right sign. The three thresholds meet the marks that were set beforehand, and those differences miss theirs, of 20%. Neither check has a surface of this sort, so it's unchecked."}, {"for": ["Ge(100)-(2×1), with one H on each dimer atom: H from atom 72, with 1 bond to Ge", "Ge(110), with one H on each top Ge atom: H from atom 74, with 1 bond to Ge", "Ge(111), with one H on each top Ge atom: H from atom 63, with 1 bond to Ge", "Si(100)-(2×1), with one H on each dimer atom: H from atom 72, with 1 bond to Si", "Si(110), with one H on each top Si atom: H from atom 72, with 1 bond to Si", "Si(111), with one H on each top Si atom: H from atom 63, with 1 bond to Si", "diamond(100)-(2×1), with one H on each dimer atom: H from atom 144, with 1 bond to C"], "about": "Molecular dynamics in r²SCAN in VASP, on few k-points, with each threshold found to within 3%. Where surfaces are compared, each has one site, chosen for its few bonds to the host, and beside a foreign atom if any is. It needn't be the easiest site. A group's atoms all get the same velocity, and the threshold for a recoil of just one of them could be quite different. A sample was searched again in other functionals. Three thresholds in r²SCAN were checked against electron-beam damage. A threshold's largest part is the energy to free an atom, which was checked by 24 elements' cohesive energies, without zero-point or spin–orbit terms. In r²SCAN those are a mean of 0.36 eV (6%) off, and the differences between elements 0.51 eV (25%), of which 94% have the right sign. The three thresholds meet the marks that were set beforehand, but those differences miss theirs, of 20%, so a comparison between elemental solids is rough."}], "members": [{"member": "4H-SiC(0001), with one H on each top Si atom: H from atom 108, with 1 bond to Si", "r²SCAN": 3.97}, {"member": "Ge(100)-(2×1), with one H on each dimer atom: H from atom 72, with 1 bond to Ge", "r²SCAN": 3.22}, {"member": "Ge(110), with one H on each top Ge atom: H from atom 74, with 1 bond to Ge", "r²SCAN": 3.29}, {"member": "Ge(111), with one H on each top Ge atom: H from atom 63, with 1 bond to Ge", "r²SCAN": 3.17}, {"member": "Si(100)-(2×1), with one H on each dimer atom: H from atom 72, with 1 bond to Si", "r²SCAN": 3.62}, {"member": "Si(110), with one H on each top Si atom: H from atom 72, with 1 bond to Si", "r²SCAN": 3.69}, {"member": "Si(111), with one H on each top Si atom: H from atom 63, with 1 bond to Si", "r²SCAN": 3.55}, {"member": "Si₀.₅Ge₀.₅(100)-(2×1), with one H on each dimer atom: H from atom 75, with 1 bond to Ge", "r²SCAN": 3.24}, {"member": "diamond(100)-(2×1), with one H on each dimer atom: H from atom 144, with 1 bond to C", "r²SCAN": 4.78}]}, {"quantity": "the frozen removal energy, in eV", "methods_and_checks": ["In VASP, on few k-points. The energy to take the kicked atoms far away with every atom frozen, theirs and the slab's, as single points on the r²SCAN structure. The slab and the free atoms are each neutral, and each the lowest that a few starting spins led to. The other methods start from r²SCAN's electronic states, and only rVV10 has long-range dispersion. Nothing relaxes, so it's more than a desorption energy. It can't be measured."], "members": [{"member": "4H-SiC(0001), with one H on each top Si atom: H from atom 108, with 1 bond to Si", "r²SCAN": 3.94, "r²SCAN+rVV10": 3.96, "PBEsol": 3.92, "RPBE": 3.75, "HSE06": 3.9}, {"member": "Ge(100)-(2×1), with one H on each dimer atom: H from atom 72, with 1 bond to Ge", "r²SCAN": 3.16, "r²SCAN+rVV10": 3.17, "PBEsol": 3.15, "RPBE": 2.95, "HSE06": 3.14}, {"member": "Ge(110), with one H on each top Ge atom: H from atom 74, with 1 bond to Ge", "r²SCAN": 3.15, "r²SCAN+rVV10": 3.16, "PBEsol": 3.14, "RPBE": 2.94, "HSE06": 3.14}, {"member": "Ge(111), with one H on each top Ge atom: H from atom 63, with 1 bond to Ge", "r²SCAN": 3.16, "r²SCAN+rVV10": 3.17, "PBEsol": 3.15, "RPBE": 2.96, "HSE06": 3.15}, {"member": "Si(100)-(2×1), with one H on each dimer atom: H from atom 72, with 1 bond to Si", "r²SCAN": 3.51, "r²SCAN+rVV10": 3.52, "PBEsol": 3.51, "RPBE": 3.35, "HSE06": 3.49}, {"member": "Si(110), with one H on each top Si atom: H from atom 72, with 1 bond to Si", "r²SCAN": 3.49, "r²SCAN+rVV10": 3.5, "PBEsol": 3.49, "RPBE": 3.33, "HSE06": 3.48}, {"member": "Si(111), with one H on each top Si atom: H from atom 63, with 1 bond to Si", "r²SCAN": 3.51, "r²SCAN+rVV10": 3.52, "PBEsol": 3.51, "RPBE": 3.36, "HSE06": 3.5}, {"member": "Si₀.₅Ge₀.₅(100)-(2×1), with one H on each dimer atom: H from atom 75, with 1 bond to Ge", "r²SCAN": 3.17, "r²SCAN+rVV10": 3.18, "PBEsol": 3.16, "RPBE": 2.96, "HSE06": 3.15}, {"member": "diamond(100)-(2×1), with one H on each dimer atom: H from atom 144, with 1 bond to C", "r²SCAN": 4.62, "r²SCAN+rVV10": 4.65, "PBEsol": 4.82, "RPBE": 4.52, "HSE06": 4.7}], "agreement": {"margin": 0.1, "all methods": {"on_each_member's_sign": {"agree": 9, "disagree": 0}, "on_each_pair's_order": {"agree": 27, "disagree": 0, "too_close_to_tell": 9}}, "r²SCAN+rVV10 against r²SCAN": {"on_each_member's_sign": {"agree": 9, "disagree": 0}, "on_each_pair's_order": {"agree": 27, "disagree": 0, "too_close_to_tell": 9}, "mean_difference": 0.0133, "mean_absolute_difference_as_percent_of_the_mean_size": 0.4, "mean_absolute_difference_in_changes_between_members_as_percent_of_their_mean_size": 1.2}, "PBEsol against r²SCAN": {"on_each_member's_sign": {"agree": 9, "disagree": 0}, "on_each_pair's_order": {"agree": 27, "disagree": 0, "too_close_to_tell": 9}, "mean_difference": 0.0156, "mean_absolute_difference_as_percent_of_the_mean_size": 0.8, "mean_absolute_difference_in_changes_between_members_as_percent_of_their_mean_size": 10.2}, "RPBE against r²SCAN": {"on_each_member's_sign": {"agree": 9, "disagree": 0}, "on_each_pair's_order": {"agree": 27, "disagree": 0, "too_close_to_tell": 9}, "mean_difference": -0.177, "mean_absolute_difference_as_percent_of_the_mean_size": 5.0, "mean_absolute_difference_in_changes_between_members_as_percent_of_their_mean_size": 8.2}, "HSE06 against r²SCAN": {"on_each_member's_sign": {"agree": 9, "disagree": 0}, "on_each_pair's_order": {"agree": 27, "disagree": 0, "too_close_to_tell": 9}, "mean_difference": -0.00667, "mean_absolute_difference_as_percent_of_the_mean_size": 0.7, "mean_absolute_difference_in_changes_between_members_as_percent_of_their_mean_size": 5.8}}}]}